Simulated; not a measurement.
{"formula": "Cs4ThNp3Se8", "space_group": "R-3m", "property": "orbital make-up of the electronic states", "method": {"name": "r²SCAN+rVV10, with Löwdin's projections of the states", "program": "our DFT code", "known_error": "In our tests on 61 crystals, our DFT code and VASP agreed within 0.05 eV on a centre and 1 point on a share nine times in ten, but another choice of orbitals often changes a share by 10 to 60% of itself, and typically moves a centre by 0.1 eV, or by 0.3 for an early metal's d and 0.7 for a metal's p."}, "notes": ["Our DFT code projects the states on free atoms' orbitals, made orthogonal by Löwdin's method, and our own script averages over energy, so counts and shares are approximate.", "A shell's centre is the mean energy of the middle 80% of its filled states, over all its element's atoms, and its marks are the means around their 10% and 90% points. Its count includes its share of the bonds, so a formally empty shell has one too.", "Energies are from the Fermi level, and states are counted down to −12 eV, or −17 for Cs 5p, Th 6d, Np 6d and Se 4p. A shell may have gaps between its marks, so its centre is a mean and needn't be a level. Weight in a distant band can pull a mark far out, and the centre too.", "In reality the 5f states of Np are much changed by spin–orbit coupling and by correlation, which are left out, so their figures are only a rough guide.", "Densities of states are of both spins, and are converged to about 5%, except beside narrow peaks and in dips. Those at the Fermi level are averaged over about 0.1 eV, so beside a steep edge they take in its tail.", "The empty d shell of Cs isn't projected on, though those of Ca, Sr and Ba are. So the other atoms' figures take in part of that weight, and can read up to about a fifth higher than they would beside one of those three.", "The rest of the states lies in shells that aren't named, such as most elements' outer s, or in no orbital, as between the atoms. Most metals' empty p shells aren't projected on, so their neighbours' counts and shares take in part of that weight.", "The d shells of Th and Np are wide enough to take in part of the neighbours' states, so their weight in the filled states and at the Fermi level can be too high.", "The f shell of Th is empty in the free atom, so its count is mixed in from other states, and its weight in the filled states and at the Fermi level depends much on the projection.", "These states are calculated without spin–orbit coupling, which would split Cs 5p, Se 4p, Th 5f and Th 6d.", "The remaining notes are on the crystal's structure and ground state.", "A partly filled 5f shell has several states in r²SCAN, and a calculation can end in one that is up to 0.1 eV per atom above the lowest, with another gap and another ranking of the magnetic orders. In our tests, r²SCAN's volumes for metals with moments on uranium, plutonium or americium ran from 6% too small to 15% too large.", "The ground state's moments on neptunium are the spins alone, without the orbital moments that spin–orbit coupling brings. The real moments on neptunium, and their order, may be quite different, and in many such metals they vanish.", "r²SCAN+rVV10 can give a metal moments that are too large, or that the real one lacks, and can choose the wrong order."], "caution": "The crystal's structure or ground state is in some doubt; see the notes after the results.", "values": {"filled_shells": {"Cs 5p": {"electrons_per_atom": 6.0, "centre_eV": -10.49, "lower_mark_eV": -10.9, "upper_mark_eV": -10.3}, "Th 6d": {"electrons_per_atom": 2.4, "centre_eV": null, "lower_mark_eV": null, "upper_mark_eV": -1.7}, "Th 5f": {"electrons_per_atom": 0.6, "centre_eV": -3.28, "lower_mark_eV": -4.2, "upper_mark_eV": -1.6}, "Np 6d": {"electrons_per_atom": 1.9, "centre_eV": null, "lower_mark_eV": null, "upper_mark_eV": -2.1}, "Np 5f": {"electrons_per_atom": 4.2, "centre_eV": -1.57, "lower_mark_eV": -2.7, "upper_mark_eV": -1.3}, "Se 4p": {"electrons_per_atom": 4.7, "centre_eV": -3.86, "lower_mark_eV": -4.9, "upper_mark_eV": -3.1}}, "states_at_the_fermi_level_per_eV_per_atom": 0.34, "mean_states_per_eV_per_atom_in_ranges_from_the_fermi_level": {"−1.5 to 0 eV": 0.26, "−0.3 to 0 eV": 0.18, "0 to 0.3 eV": 0.62, "0 to 1.5 eV": 1.44}, "shares_at_the_fermi_level_percent": {"Np 6d": 34, "Np 5f": 22, "Th 6d": 17, "Se 4p": 7, "Th 5f": 4, "the rest": 17}, "states_at_the_fermi_level_per_eV_per_atom_of_its_element": {"Th 6d": 0.9, "Th 5f": 0.23, "Np 6d": 0.62, "Np 5f": 0.39, "Se 4p": 0.044}}, "structure": {"cell": {"a": 8.633, "c": 25.072}, "sites": [["Cs", "3a", 0, 0, 0], ["Cs", "9e", 0.5, 0, 0], ["Th", "3b", 0, 0, 0.5], ["Np", "9d", 0.5, 0, 0.5], ["Se", "6c", 0, 0, 0.2304], ["Se", "18h", 0.1648, 0.8352, 0.5641]], "relaxed_in": "r²SCAN+rVV10", "starting_structure": "a calculated one from the Alexandria database"}, "ground_state": {"method": "r²SCAN+rVV10", "program": "our DFT code", "energy_above_hull_meV_per_atom": 0, "magnetic_order": "ferromagnetic"}, "notes_on_the_results": {"notes": ["Part of Th 6d lies far down, among the s bands, which pull its lower mark down to −12.5 eV, and can pull its centre too, which comes out at −4.87 eV, so neither is given as a value.", "Part of Np 6d lies far down, among the s bands, which pull its lower mark down to −13.7 eV, and can pull its centre too, which comes out at −5.00 eV, so neither is given as a value.", "Within 1.5 eV of the Fermi level the density of states, per eV and atom and averaged over about 0.1 eV, is highest (2.90) at +1.35 eV. Unaveraged, it is under 0.002, as in a gap or a very light band, from about −1.08 to −0.48 eV.", "The remaining notes are on the crystal's structure and ground state.", "The ground state's Fermi level lies about 0.5 eV above a gap of about 0.6 eV, with 1 electron between them for every 16 atoms. DFT can miss strong correlation in the 5f bands of neptunium, so the real states at the Fermi level may be quite different.", "Spin–orbit coupling takes the ground state's density of states at the Fermi level from 0.34 to 0.41 per eV per atom."]}, "run_times": {"this_property": ["Our DFT code, r²SCAN+rVV10 single point with density of states (16 atoms, 5×5×5 k-mesh, 9×9×9 k-mesh for the density of states, spin-polarised): 16 min on 16 vCPUs (Intel Xeon)."]}}